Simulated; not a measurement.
{"formula": "NpFeRh2", "space_group": "P4/mmm", "property": "orbital make-up of the electronic states", "method": {"name": "r²SCAN, with Löwdin's projections of the states", "program": "our DFT code", "known_error": "In our tests on 61 crystals, our DFT code and VASP agreed within 0.05 eV on a centre and 1 point on a share nine times in ten, but another choice of orbitals often changes a share by 10 to 60% of itself, and typically moves a centre by 0.1 eV, or by 0.3 for an early metal's d and 0.7 for a metal's p."}, "notes": ["Our DFT code projects the states on free atoms' orbitals, made orthogonal by Löwdin's method, and our own script averages over energy, so counts and shares are approximate.", "A shell's centre is the mean energy of the middle 80% of its filled states, over all its element's atoms, and its marks are the means around their 10% and 90% points. Its count includes its share of the bonds, so a formally empty shell has one too.", "Energies are from the Fermi level, and states are counted down to −12 eV, or −17 for Np 6d. A shell may have gaps between its marks, so its centre is a mean and needn't be a level. Weight in a distant band can pull a mark far out, and the centre too.", "In reality the 5f states of Np are much changed by spin–orbit coupling and by correlation, which are left out, so their figures are only a rough guide.", "Densities of states are of both spins, and are converged to about 5%, except beside narrow peaks and in dips. Those at the Fermi level are averaged over about 0.1 eV, so beside a steep edge they take in its tail.", "The rest of the states lies in shells that aren't named, such as most elements' outer s, or in no orbital, as between the atoms. Most metals' empty p shells aren't projected on, so their neighbours' counts and shares take in part of that weight.", "The d shell of Np is wide enough to take in part of the neighbours' states, so its weight in the filled states and at the Fermi level can be too high.", "The remaining notes are on the crystal's structure and ground state.", "r²SCAN puts the magnetic metals Cr, Fe and Co too low in energy beside many of their compounds, so one that has been made can seem unstable, most of all where that element is among its competing phases.", "A partly filled 5f shell has several states in r²SCAN, and a calculation can end in one that is up to 0.1 eV per atom above the lowest, with another gap and another ranking of the magnetic orders. In our tests, r²SCAN's volumes for metals with moments on uranium, plutonium or americium ran from 6% too small to 15% too large.", "The ground state's moments on neptunium are the spins alone, without the orbital moments that spin–orbit coupling brings. The real moments on neptunium, and their order, may be quite different, and in many such metals they vanish.", "DFT can miss strong correlation in the 5f bands of neptunium, so the real states at the Fermi level may be quite different.", "r²SCAN can give a metal moments that are too large, or that the real one lacks, and can choose the wrong order."], "values": {"filled_shells": {"Np 6d": {"electrons_per_atom": 3.0, "centre_eV": -3.3, "lower_mark_eV": -5.1, "upper_mark_eV": -0.8}, "Np 5f": {"electrons_per_atom": 4.0, "centre_eV": -1.33, "lower_mark_eV": -3.1, "upper_mark_eV": -0.3}, "Fe 3d": {"electrons_per_atom": 6.5, "centre_eV": -3.24, "lower_mark_eV": -4.8, "upper_mark_eV": -0.8}, "Rh 4d": {"electrons_per_atom": 8.2, "centre_eV": -2.95, "lower_mark_eV": -4.7, "upper_mark_eV": -1.3}}, "states_at_the_fermi_level_per_eV_per_atom": 1.09, "mean_states_per_eV_per_atom_in_ranges_from_the_fermi_level": {"−1.5 to 0 eV": 1.18, "−0.3 to 0 eV": 1.0, "0 to 0.3 eV": 0.97, "0 to 1.5 eV": 1.3}, "shares_at_the_fermi_level_percent": {"Np 5f": 38, "Fe 3d": 25, "Rh 4d": 23, "Np 6d": 7, "the rest": 8}, "states_at_the_fermi_level_per_eV_per_atom_of_its_element": {"Np 6d": 0.3, "Np 5f": 1.64, "Fe 3d": 1.07, "Rh 4d": 0.51}}, "structure": {"cell": {"a": 4.136, "c": 3.757}, "sites": [["Np", "1a", 0, 0, 0], ["Fe", "1c", 0.5, 0.5, 0], ["Rh", "2e", 0, 0.5, 0.5]], "relaxed_in": "r²SCAN", "starting_structure": "a calculated one from the Alexandria database"}, "ground_state": {"method": "r²SCAN", "program": "our DFT code", "energy_above_hull_meV_per_atom": 32, "magnetic_order": "ferrimagnetic"}, "notes_on_the_results": {"notes": ["Within 1.5 eV of the Fermi level the density of states, per eV and atom and averaged over about 0.1 eV, is highest (2.07) at +1.10 eV. It stays above half of that from +0.63 to +1.48 eV. Within 1.5 eV of the Fermi level it is lowest (0.72) at −0.40 eV."]}, "run_times": {"this_property": ["Our DFT code, r²SCAN single point with density of states (4 atoms, 810 k-points, 4,608-point k-mesh for the density of states, spin-polarised): 90 s on 4 vCPUs (Intel Xeon)."]}}